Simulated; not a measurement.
{"film": "amorphous InGaZnO₄", "defect": "one added H", "method": "Plane-wave PAW DFT in VASP 6.6.1, with the potentials In_d, Ga_d_GW, Zn, O and H, at 450 eV, in a periodic amorphous cell of about 72 metal atoms, made self-consistent at the one k-point (¼, ¼, ¼). Each run begins with a rough one in PBEsol, which in a charged cell gives a BRMIX warning, as it starts from neutral atoms. Every run is a single point at a structure that r²SCAN relaxed in our DFT code, in a cell that a learned potential had quenched. A defect's structure is a minimum from a search about one site. It needn't be the lowest there, nor its charge the stable one. The cell has one defect for about 100 O, and a uniform background cancels any charge. Its O are matched to the perfect film's by the least movement, which also names any vacant site, and a distance from the defect is from the nearest of that site and its H. r²SCAN and LAK are meta-GGAs, and HSE06 is a screened hybrid. A shift is a core electron's binding energy, as XPS sees it, less its element's mean in the perfect cell. An initial-state shift has no hole, and is that of the depth of r²SCAN's 1s level, for the metals too. A shift with the hole comes from the cost in total energy of taking an electron from one atom's O 1s, In 3d, Ga 2p or Zn 2p shell and out of the cell, while the valence electrons relax, without spin, and the atoms and the other core electrons are held. That cost less the 1s level's depth is set against its mean over eight O, or two atoms of that metal, drawn at random from the perfect cell, and the difference is added to the initial-state shift. A defect's cell is aligned with the perfect one on the levels of the half of the atoms that lie furthest from the defect. The atoms described are any hydroxyl's O, the nearest metal to any H on metal and, where electrons are trapped, the nearby metal or pair of metals whose spheres gain most s electrons in r²SCAN. Beside an H, those must also match the metals that hold the electrons in our DFT code. If that leaves no O or no metal, the most changed one is added, which is that within 4 Å whose 1s level the defect moves most, up or down. In, Ga and Zn count as bonded to O within 2.65, 2.35 and 2.5 Å, and to H within 2.45, 2.2 and 2.25, and H to O within 1.3.", "film's_making": "The film is modelled by 8 cubic, periodic and stoichiometric cells of 168 atoms, with no surface and no hydrogen of their own. A learned potential cooled each from a melt, at 10 K/ps from 1,900 to 700 K, at no pressure. r²SCAN relaxed the cells to zero pressure, though a cube keeps a shear stress of about 1 GPa, and aged them: it put a vacancy (neutral, and +2) or a proton at each O, or a hydride beside each metal atom, relaxed, undid that and relaxed again, and kept any form that was over 0.04 eV lower with no O–O or metal–metal bond. A wider search can still find lower ones. A sputtered or ALD film isn't made so, and its structure may differ.", "known_errors": "An initial-state shift can have the wrong sign beside a defect: in our first 450 or so defects, r²SCAN's hole added 0.4 to 1.0 eV at a hydroxyl, and took 0.3 to 1.0 eV from a metal with trapped electrons, 0.2 ± 0.1 from a hydride's metal and 0.1 ± 0.2 from an O beside a vacancy. Beside a charged defect that was alone, with no free carriers, the shifts would be roughly 0.2 eV higher for each positive charge and lower for each negative one, which can be 100% of them, and that isn't added. The few drawn atoms leave the zero of the shifts with a hole unsure by about 0.04 eV, or 8% of a shift of 0.5 eV. In five defects' cells, a cutoff of 600 eV or four k-points moved r²SCAN's shifts by at most 0.01 eV, or 2% of their mean size. Between gases, such shifts were within about 5% of those of PySCF with all electrons, though each metal had only two or three gases. No larger cell was tried, and no second code has repeated a film.", "lab_check": "Against hydroxyls' measured O 1s shifts in eight crystalline hydroxides and oxyhydroxides, r²SCAN's were 14% (0.16 eV) off on average, mostly too small, which passes our bar of 25%. LAK's and HSE06's were 12% off. In amorphous InGaZnO₄, ZnGa₂O₄ and ZnAl₂O₄, seven separations of O 1s from a metal's line, less the same in that metal's own oxide, were 92% (0.23 eV) off in r²SCAN, which misses that bar, though the sources themselves scatter by 0.1 to 0.3 eV. The shifts of metal–metal bonds in GaSe and InSe had the right sign and were 33% too small, but are too few for a test. No shift at a vacancy or a hydride was checked.", "series": "XPS shifts: added H atoms in amorphous InGaZnO₄", "cell": {"name": "cell 6, site 166", "atoms_with_no_defect": "In24 Ga24 Zn24 O96", "side_Å": 12.75, "film's_density_g/cm³": 5.84}, "charge": "−1", "hydrogen_is": "a hydroxyl", "atoms_within_4_Å_of_the_defect_or_described_below,_by_their_numbers_in_this_cell,_xyz_in_Å": "H 168: 0.00 0.00 0.00; O 83: 0.02 -0.75 -0.62; O 146: -1.23 2.08 0.16; Zn 48: -0.64 -2.56 0.12; Zn 61: 1.86 -1.32 -1.38; O 106: 1.89 1.85 0.53; In 16: -0.97 -0.10 -2.51; In 8: -0.62 1.74 2.18; O 116: 1.11 0.43 2.83; O 166: 0.75 -2.69 1.58; O 102: 1.04 -0.76 -3.05; Zn 52: 2.93 1.47 -1.01; Ga 43: 1.41 -1.41 2.81; O 118: -2.81 0.52 -1.99; Ga 37: -2.96 1.79 -0.66; O 107: -1.92 0.24 2.94; O 114: -2.20 -2.51 1.22; O 74: 3.53 -0.41 -0.89; Zn 60: 2.66 1.53 2.28; O 127: -0.62 1.90 -3.29; Ga 38: 1.43 3.61 0.37; O 85: -3.76 0.90 0.76; In 6: 0.71 4.13 3.50", "about_this_form": ["In r²SCAN this form's highest filled level lies over the conduction edge or within 0.3 eV of it, so in a larger cell the band may take its electrons.", "Its H is bonded as at charge +1, and metals nearby trap the two further electrons. Except in Ga-rich films with no In, such forms nearly always lie over their site's form at +1 in HSE06, even with the Fermi level at the conduction edge."], "atoms": [{"line": "O 1s of atom 83", "is": "a hydroxyl's O", "neighbours_(and_how_many_O_each_metal_has)": "Zn at 2.06 Å (4 O), Zn at 2.07 Å (4 O), In at 2.24 Å (6 O); H at 0.969 Å", "from_the_defect_Å": 0.97, "in_the_perfect_film": "Zn at 1.98 Å (4 O), Zn at 2.07 Å (4 O), In at 2.19 Å (4 O), In at 2.23 Å (6 O)", "moved_from_there_Å": 0.24, "initial-state_shift_in_r²SCAN_eV": 1.24, "of_which_the_change_from_the_perfect_film_eV": 0.79, "shift_with_the_hole_eV": {"r²SCAN": 1.9, "LAK": 2.02, "HSE06": 1.93}}, {"line": "In 3d of atom 8", "is": "a metal with a share of the trapped electrons", "neighbours": "O at 2.12, 2.15, 2.26 and 2.29 Å; nearest metal Zn at 2.99 Å", "from_the_defect_Å": 2.86, "in_the_perfect_film": "O at 2.06, 2.10, 2.16 and 2.19 Å; nearest metal Zn at 3.17 Å", "moved_from_there_Å": 1.44, "s_electrons_gained_in_r²SCAN": 0.13, "initial-state_shift_in_r²SCAN_eV": 0.12, "of_which_the_change_from_the_perfect_film_eV": -0.39, "shift_with_the_hole_eV": {"r²SCAN": -0.74, "LAK": -0.79, "HSE06": -0.89}}, {"line": "In 3d of atom 6", "is": "a metal with a share of the trapped electrons", "neighbours": "O at 2.18, 2.22, 2.25, 2.25 and 2.34 Å; nearest metal In at 3.04 Å", "from_the_defect_Å": 5.46, "in_the_perfect_film": "O at 2.06, 2.10, 2.15, 2.17 and 2.27 Å; nearest metal Ga at 3.03 Å", "moved_from_there_Å": 0.18, "s_electrons_gained_in_r²SCAN": 0.07, "initial-state_shift_in_r²SCAN_eV": 0.28, "of_which_the_change_from_the_perfect_film_eV": -0.07, "shift_with_the_hole_eV": {"r²SCAN": -0.43, "LAK": -0.47, "HSE06": -0.55}}], "other_atoms_within_4_Å": {"columns": "the atom (and its neighbours), its distance from the defect in Å, its initial-state shift in r²SCAN, and the change in that from the perfect film, in eV", "rows": ["O 146 (InGaZn) 2.42 -0.33 -0.03", "Zn 48 (4 O) 2.64 -0.11 -0.07", "Zn 61 (4 O) 2.67 0.56 0.07", "O 106 (GaZn2) 2.69 0.36 -0.07", "In 16 (6 O) 2.70 -0.04 0.00", "O 116 (In2GaZn) 3.07 -0.02 -0.28", "O 166 (InGaZn2) 3.21 -0.08 0.01", "O 102 (In2GaZn) 3.32 0.11 0.04", "Zn 52 (4 O) 3.43 0.24 0.02", "Ga 43 (5 O) 3.44 0.01 -0.06", "O 118 (In2Ga) 3.48 -0.65 0.15", "Ga 37 (5 O) 3.52 -0.38 0.16", "O 107 (InGaZn) 3.52 -0.76 -0.20", "O 114 (GaZn2) 3.56 -0.58 -0.03", "O 74 (GaZn3) 3.66 0.81 0.03", "Zn 60 (4 O) 3.82 0.15 -0.16", "O 127 (In2Ga2) 3.84 -0.35 0.00", "Ga 38 (4 O) 3.90 -0.04 0.07", "O 85 (InGaZn) 3.94 -0.82 -0.08"]}, "initial-state_shifts_in_r²SCAN_of_the_cell's_95_O_other_than_a_hydroxyl's": {"mean_change_from_the_perfect_film_of_the_11_within_4_Å_eV": -0.04, "greatest_eV": {"here": 0.81, "at_the_same_sites_in_the_perfect_film": 0.78}, "number_over_+0.8_eV": {"here": 1, "at_the_same_sites_in_the_perfect_film": 0}}, "rough_addition_to_the_shifts_beside_the_defect_if_it_were_alone,_with_no_background_or_free_carriers,_as_a_point_charge_in_the_film's_calculated_static_permittivity_eV": -0.21, "mean_seconds_for_one_hole_on_16_vCPUs,_with_the_last_two_starting_from_r²SCAN's_orbitals": {"the start in PBEsol": 270, "r²SCAN": 468, "LAK": 599, "HSE06": 3190}, "run_times": ["r²SCAN ground state, with core levels and field gradients, in VASP, 2 runs (168 to 169 atoms): 497 to 851 s each on 16 vCPUs (AMD EPYC, Intel Xeon).", "single points with a core hole in r²SCAN, then LAK, then HSE06, in VASP, 3 runs (169 atoms): 3,866 to 5,822 s each on 16 vCPUs (AMD EPYC).", "LAK ground state, with core levels and field gradients, in VASP (169 atoms): 882 s on 16 vCPUs (AMD EPYC).", "HSE06 ground state, with core levels and field gradients, in VASP (169 atoms): 3,571 s on 16 vCPUs (AMD EPYC)."]}